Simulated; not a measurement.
{"formula": "BiGaO2S", "space_group": "P4mm", "property": "piezoelectric response", "method": {"name": "r²SCAN, from the Berry phases and stresses of strained cells, the Born charges and the vibrations at Γ, at 0 K", "program": "dft", "known_error": "In our tests of r²SCAN on three crystals like wurtzite, d₃₃ was 2 to 20% from the measured one, and a soft crystal's coefficients, or those whose electrons' and atoms' parts largely cancel, can be much further off."}, "notes": ["The coefficients are the independent ones of one domain, in Voigt's notation, with x along a and y in the plane of a and b. e is for a held strain, and d for a free crystal. Both change sign in the inverted crystal.", "The values leave out spin–orbit coupling."], "caution": "Some of these results are doubtful; see the notes after them.", "structure": {"cell": {"a": 3.781, "c": 5.647}, "sites": [["Bi", "1a", 0, 0, 0], ["Ga", "1b", 0.5, 0.5, 0.3658], ["O", "2c", 0.5, 0, 0.246], ["S", "1b", 0.5, 0.5, 0.7605]], "relaxed_in": "r²SCAN", "starting_structure": "a calculated one from the Open Quantum Materials Database"}, "values": {"largest_longitudinal_e_C_per_m2": 1.72, "largest_longitudinal_d_pC_per_N": 21.6, "largest_shear_d_pC_per_N": 51.4, "size_of_hydrostatic_d_pC_per_N": 8.6, "largest_longitudinal_g_mV_m_per_N": 85.5, "largest_thickness_coupling_k2_percent": 9.7, "largest_shear_thickness_coupling_k2_percent": 19.6, "largest_clamped_film_e31f_C_per_m2": 1.6, "largest_harvesting_figure_GPa": 9.0, "e_C_per_m2": {"e15": 1.54, "e31": 0.6, "e33": 1.18}, "d_pC_per_N": {"d15": 51.4, "d31": 0.4, "d33": 7.9}, "elastic_constants_GPa": {"C11": 185, "C12": 122, "C13": 62.0, "C33": 145, "C44": 30.0, "C66": 106}}, "ground_state": {"method": "r²SCAN", "program": "dft", "energy_above_hull_meV_per_atom": 73, "magnetic_order": "none"}, "notes_on_the_results": {"notes": ["The longitudinal e is largest in size along any direction 45° from c, at +1.72 C/m². Of that, −0.03 comes from the electrons with the atoms held, and +1.75 from the atoms' shifts, to which the vibration at 106 cm⁻¹ (43% Ga, 38% Bi and 10% O, by kinetic energy) gives +1.25.", "A plate's most nearly longitudinal thickness vibration has a coupling k² of up to 9.7%, with the plate's normal along (x, y, z) = (0.53, 0.00, 0.85). Along it, the static permittivity with the cell held is 19.4, and the stiffness against stretching is 139 GPa. A shear thickness vibration's k² is up to 19.6%, with the normal along any direction normal to c. Its motion is along (x, y, z) = (0.00, 0.00, 1.00) if the normal lies along x, with an e of 1.54 C/m² in size and a stiffness at zero field of 30.0 GPa. The static permittivity along that normal is 36.6.", "In a film that its substrate holds in the plane, the transverse coefficient e₃₁,f, which is the charge on its faces for a stretch in the plane, is up to 1.60 C/m² in size, with the film's normal along any direction 59° from c. With that normal, e₃₁,f is −1.60 C/m² for a stretch along (x, y, z) = (−0.52, 0.00, 0.85) if the normal lies between x and z, against −0.44 for one across that. Of the −1.60, −0.29 comes from the electrons with the atoms held, and −1.31 from the atoms' shifts, to which the vibration at 106 cm⁻¹ (43% Ga, 38% Bi and 10% O, by kinetic energy) gives −2.15. The harvesting figure e₃₁,f²/ε is up to 9.0 GPa, with the normal along (x, y, z) = (0.54, 0.54, 0.64), where e₃₁,f is 1.54 C/m² in size and the film's relative permittivity is 29.6.", "In size, the largest longitudinal d is 21.6 pC/N, along any direction 51° from c. The largest voltage coefficient g of a plate with electrodes on its faces, which is d over the free crystal's permittivity, both along its normal, is 85.5 mV m/N, along any direction 33° from c. The largest shear coefficient of any cut is 51.4 pC/N in size, with the field along any direction normal to c, and the shear in a plane that contains the field. The hydrostatic coefficient, which is the polarisation that an equal pressure on all sides gives, is 8.6 pC/N in size. For a field along the polar axis, in whichever sense gives the larger result, the least of the three principal strain coefficients is 0.4 pC/N. That is no further from zero than its error of 0.8 pC/N, so its sign isn't settled.", "The remaining notes are on the crystal's structure and ground state.", "Spin–orbit coupling narrows the gap in r²SCAN little, if at all. In our tests on such compounds of Pb, Bi or Po, that gap was typically 20 to 30% narrower than HSE06's, which may itself be too wide."]}, "run_times": {"this_property": ["r²SCAN DFPT Γ-point phonons, permittivity and Born charges with their ground state (5 atoms, 245 k-points, further k-points of its own for the field's response): 53 s on 4 vCPUs (Intel Xeon).", "r²SCAN single point with Berry-phase polarisation, 5 runs (5 atoms, 245 k-points): 6 to 11 s each on 4 vCPUs, summing to 38 s.", "Together these used 6.1 vCPU-minutes."]}}